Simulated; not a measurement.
{"formula": "Y4CoSe2S", "space_group": "P2/m", "property": "magnetic ground state among collinear orders", "method": {"name": "r²SCAN", "program": "dft", "known_error": "On metals of V to Ni other than oxides and halides in our tests, it told rightly whether a magnet has a net moment or is an antiferromagnet in 82 of 96, made strong magnets' net moments 14% too large on average, and gave moments to 13 of 22 that have no magnetic order. Its competing phases and elements may have used any of our builds. Put on one zero, their energies agreed within 0.13 meV per atom in nine of ten, but about one magnetic run in fifty ended in another state."}, "notes": ["The moments are spins alone, and a site's is that within a sphere whose radius is about 0.4 of its atom's shortest bond.", "A label such as Y1 counts that element's sites, in the structure's order.", "Plain r²SCAN's moments in the antiferromagnetic metals that we tested were about right where the measured ones are large, but 1 to 2 μB too high where those are about 2 μB or less. Plain r²SCAN also gives moments, small or large, to many metals that have no magnetic order."], "caution": "Some of these results are doubtful; see the notes after them.", "values": {"magnetic_order": "antiferromagnetic", "kind_of_order_is_decided_in_this_method": true, "net_moment_μB_per_formula_unit": 0.0, "site_moments_μB": {"Y1": [0.14, -0.14], "Y2": [0.17, -0.17], "Co": [1.17, -1.17]}, "list_of_orders": [{"order": "parallel spins", "energy_meV_per_magnetic_atom": 0}, {"order": "the ground state's order (spins opposed in none of the Co–Co pairs at 3.90 Å, all at 7.01 Å and all at 7.07 Å)", "energy_meV_per_magnetic_atom": 8.0}, {"order": "spins opposed in none of the Co–Co pairs at 3.90 Å, none at 7.01 Å and all at 7.07 Å", "energy_meV_per_magnetic_atom": 8.6}, {"order": "spins opposed in none of the Co–Co pairs at 3.90 Å, all at 7.01 Å and half at 7.07 Å", "energy_meV_per_magnetic_atom": 10.8}, {"order": "spins opposed in all of the Co–Co pairs at 3.90 Å, none at 7.01 Å and all at 7.07 Å", "energy_meV_per_magnetic_atom": 28}]}, "structure": {"cell": {"a": 7.038, "b": 3.898, "c": 7.123, "beta": 107.66}, "sites": [["Y", "2m", 0.2382, 0, 0.7762], ["Y", "2n", 0.2369, 0.5, 0.2312], ["Co", "1a", 0, 0, 0], ["Se", "1f", 0, 0.5, 0.5], ["Se", "1g", 0.5, 0, 0.5], ["S", "1e", 0.5, 0.5, 0]], "relaxed_in": "r²SCAN", "starting_structure": "a calculated one from the Alexandria database"}, "ground_state": {"method": "r²SCAN", "program": "dft", "energy_above_hull_meV_per_atom": 55}, "notes_on_the_results": {"notes": ["By their coarse meshes of k-points, the list's energies can be several meV off.", "Spins are parallel out to 3.90 Å, and opposed in all of the Co–Co pairs at 7.04 Å and in all at 7.12 Å. The spins form alternating (1 0 −1) layers, 5.7 Å apart. The pairs that Se or S bridges at over 140° are Y–S–Y at 5.65 Å (180°), all opposed; Y–Se–Y at 5.79 Å (180°), all opposed; and Y–Se–Y at 5.91 Å (180°), all parallel.", "This is the lowest state found from 14 collinear starts. The list's distances and energies, per Co, are from rougher runs with fewer k-points, on the structure relaxed from parallel spins. With the two compared states relaxed and with the full k-points, this state lies 90 meV per Co below parallel spins. The list leaves out further states, from +12.1 up.", "This order ends lower than in the list, after a relaxation that strains the crystal by up to 1.8% and shifts atoms by up to 0.13 Å."]}}